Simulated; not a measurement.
{"formula": "YFe4B2", "space_group": "Cmmm", "property": "magnetic ground state among collinear orders", "method": {"name": "r²SCAN", "program": "dft", "known_error": "On metals of V to Ni other than oxides and halides in our tests, it told rightly whether a magnet has a net moment or is an antiferromagnet in 82 of 96, made strong magnets' net moments 14% too large on average, and gave moments to 13 of 22 that have no magnetic order. Its competing phases and elements may have used any of our builds. Put on one zero, their energies agreed within 0.13 meV per atom in nine of ten, but about one magnetic run in fifty ended in another state."}, "notes": ["The moments are spins alone, and a site's is that within a sphere whose radius is about 0.4 of its atom's shortest bond.", "A label such as Fe1 counts that element's sites, in the structure's order.", "Moments that are too large can reverse the polarisation's sign, as they do in iron.", "r²SCAN puts the magnetic metals Cr, Fe and Co too low in energy beside many of their compounds, so one that has been made can seem unstable, most of all where that element is among its competing phases.", "In our tests r²SCAN made most magnetic metals' net moments too large, a few by over half. A weak moment can be several times too large, and even a large one may not be real."], "caution": "Some of these results are doubtful; see the notes after them.", "values": {"magnetic_order": "ferromagnetic", "kind_of_order_is_decided_in_this_method": true, "net_moment_μB_per_formula_unit": 8.4, "magnetisation_T": 1.19, "site_moments_μB": {"Y": -0.15, "Fe1": 2.33, "Fe2": 2.33, "B": -0.19}, "spin_polarisation_at_fermi_level_percent": -29, "list_of_orders": [{"order": "parallel spins", "energy_meV_per_magnetic_atom": 0}, {"order": "spins opposed in none of the Fe1–Fe2 pairs at 2.44 Å, none of the Fe2–Fe2 pairs at 2.65 Å and 1/5 of the Fe1–Fe1 pairs at 4.89 Å", "energy_meV_per_magnetic_atom": 11.1}, {"order": "spins opposed in none of the Fe1–Fe2 pairs at 2.44 Å, all of the Fe2–Fe2 pairs at 2.65 Å and none of the Fe1–Fe1 pairs at 4.89 Å", "energy_meV_per_magnetic_atom": 40}, {"order": "spins opposed in all of the Fe1–Fe2 pairs at 2.44 Å, none of the Fe2–Fe2 pairs at 2.65 Å and 1/5 of the Fe1–Fe1 pairs at 4.89 Å", "energy_meV_per_magnetic_atom": 305}]}, "structure": {"cell": {"a": 3.456, "b": 13.801, "c": 3.456}, "sites": [["Y", "2a", 0, 0, 0], ["Fe", "4i", 0, 0.3231, 0], ["Fe", "4j", 0, 0.1772, 0.5], ["B", "4j", 0, 0.4151, 0.5]], "relaxed_in": "r²SCAN", "starting_structure": "a calculated one from the Alexandria database"}, "ground_state": {"method": "r²SCAN", "program": "dft", "energy_above_hull_meV_per_atom": 111}, "notes_on_the_results": {"notes": ["By their coarse meshes of k-points, the list's energies can be several meV off.", "The polarisation is averaged over about 0.1 eV, and is negative since it favours the minority spin.", "This is the lowest state found from 35 collinear starts. The list's distances and energies, per Fe, are from rougher runs with fewer k-points, on the structure relaxed from parallel spins. With the two compared states relaxed and with the full k-points, the best other state lies 7.8 meV per Fe higher. The list leaves out further states, from +43 up."]}}